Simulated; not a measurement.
{"material": "GaN with In on 16.7% of the cation sites, as a (0001) film at +2% biaxial strain", "series": ["GaN with 8 X on cation sites, in a cell of 48 formula units, as a film at +2% strain: the element X changes", "GaN with n In on cation sites, in a cell of 48 formula units, as a film at +2% strain: the number n changes", "GaN with 8 In on cation sites, in a cell of 48 formula units, as a film: the strain changes"], "method": "Plane-wave PAW DFT in our DFT code, with static nuclei, in a neutral periodic cell of 48 formula units, Ga40In8N48. Structures were searched with the learned potential PET-MAD, which also proposed the steps, and relaxed on r²SCAN+rVV10's forces at the k-point (¼, ¼, ¼). Values in r²SCAN, PBEsol and LDA are each relaxed again in that functional, on its own lattice, and HSE06's are single points on the r²SCAN+rVV10 structures. Energies, gaps and charges are taken on four k-points that include Γ, after a search for lower electronic states, which also tries spin in the main method, and in the others if the gap is narrow. A gap is between the last filled and the first empty level there, a defect's included. The smooth cutoff is centred at 570 eV, or 510 eV in HSE06. The film is a bulk cell with no surfaces, whose plane is held at this strain from the same composition's stress-free wurtzite phase (positive is tensile). Its height is free. The cations are in one fixed quasi-random arrangement. Coordinations are Hoppe's effective ones, with their weighted bond lengths. The layered structure is the wurtzite's own cell, relaxed with each column's mean buckling held at zero, so it needn't be a minimum. Two cells' levels are lined up by the mean electrostatic potential at their N atoms. There is no vibrational, surface or interface energy.", "known_errors": ["The checks against measurements give mean differences, for r²SCAN+rVV10 unless another method is named. Our marks were set beforehand. A value's is in brackets, and changes between compositions or stresses have to be within 50% of their size, with 80% going the right way.", "The lattice constant a, against AlScN and GaScN films: 0.8% off on 13 values (mark 1%); the changes are 31% off; 9 of 9 go the right way. This met our marks.", "The ratio c/a, against AlScN, AlBN, GaScN and ZnMgO films: 0.9% off on 20 values (mark 1.5%); the changes are 33% off; 12 of 12 go the right way. This met our marks.", "The HSE06 gap, against AlScN, AlBN, AlYN and ZnMgO films: 12% off on 13 values (mark 10%); the changes are 39% off; 7 of 8 go the right way. This missed our marks.", "The dopant's share past which rock salt is lower than wurtzite, against where it first appears in films: 33% off on 4 values (mark 25%). This missed our marks. It's 49% against 35 to 40% in AlScN, 37% against 58% in ZnMgO, and 19% against 30% in AlCrN.", "Other dopants weren't checked, nor the effects of vacancies or strain.", "VASP's r²SCAN+rVV10 differs by 1% on 7 energies (of 339 meV per formula unit on average).", "In undoped crystals, on 33 energies (of 350 meV per formula unit on average), the differences from the RPA are 3% for r²SCAN+rVV10, 5% for r²SCAN, 9% for PBEsol, 6% for LDA and 4% for HSE06.", "A doped cell's stress-free phases are searched twice, the second time harder. So a lower form may remain.", "Another quasi-random arrangement of the dopants changed 36 energies between phases by 5% on average, and 27 meV per formula unit at most."], "energy_over_the_wurtzite_phase_meV_per_formula_unit": {"layered hexagonal (held flat)": {"r²SCAN+rVV10": 457.1, "r²SCAN": 456.0, "PBEsol": 438.1, "LDA": 458.4, "HSE06": 463.5, "methods_agree_on_the_sign": "yes"}}, "lowest_of_these": {"r²SCAN+rVV10": "wurtzite", "r²SCAN": "wurtzite", "PBEsol": "wurtzite", "LDA": "wurtzite", "HSE06": "wurtzite"}, "changes": {"from": "GaN with In on 16.7% of the cation sites, as a (0001) film at 0% biaxial strain", "the layered hexagonal (held flat) phase's energy over the wurtzite phase's, in meV per formula unit": {"r²SCAN+rVV10": -95.2, "r²SCAN": -86.1, "PBEsol": -88.9, "LDA": -96.1, "HSE06": -87.9, "methods_agree_on_the_sign": "yes"}, "the wurtzite phase's gap, in eV": {"r²SCAN+rVV10": -0.18, "r²SCAN": -0.18, "PBEsol": -0.16, "LDA": -0.15, "HSE06": -0.19, "methods_agree_on_the_sign": "yes"}, "the wurtzite phase's last filled and first empty levels, in eV": {"HSE06": [0.04, -0.15]}}, "phases": {"wurtzite": {"search": "PET-MAD relaxed 17 starts, of which 17 kept this phase, and r²SCAN+rVV10 refined 1.", "r²SCAN+rVV10": {"a_A": 3.301, "c_A": 5.202, "c_over_a": 1.576, "mean_u": 0.3826, "least_and_most_buckling_of_a_column_A": [0.44, 0.67], "volume_per_cation_site_A3": 24.55, "by_element": {"Ga": {"coordination": 4.0, "bond_A": 1.972, "bader_charge_e": 1.65}, "In": {"coordination": 4.0, "bond_A": 2.14, "bader_charge_e": 1.57}, "N": {"coordination": 3.9, "bond_A": 1.99, "bader_charge_e": -1.64}}, "mean_stress_in_the_plane_GPa": 7.6}, "r²SCAN": {"a_A": 3.309, "c_A": 5.215}, "PBEsol": {"a_A": 3.306, "c_A": 5.214}, "LDA": {"a_A": 3.275, "c_A": 5.168}, "gap_eV": {"r²SCAN+rVV10": 1.6, "r²SCAN": 1.59, "PBEsol": 1.18, "LDA": 1.39, "HSE06": 2.44}}, "layered hexagonal (held flat)": {"r²SCAN+rVV10": {"a_A": 3.301, "c_A": 4.952, "c_over_a": 1.5, "mean_u": 0.5, "least_and_most_buckling_of_a_column_A": [0.0, 0.0], "volume_per_cation_site_A3": 23.36, "by_element": {"Ga": {"coordination": 3.2, "bond_A": 1.889, "bader_charge_e": 1.69}, "In": {"coordination": 3.9, "bond_A": 2.107, "bader_charge_e": 1.65}, "N": {"coordination": 3.1, "bond_A": 1.907, "bader_charge_e": -1.68}}, "mean_stress_in_the_plane_GPa": -8.0}, "r²SCAN": {"a_A": 3.309, "c_A": 5.0}, "PBEsol": {"a_A": 3.306, "c_A": 4.974}, "LDA": {"a_A": 3.275, "c_A": 4.922}, "gap_eV": {"r²SCAN+rVV10": 1.69, "r²SCAN": 1.65, "PBEsol": 1.24, "LDA": 1.5, "HSE06": 2.51}, "last_filled_and_first_empty_levels'_shifts_from_the_wurtzite_phase_eV": {"HSE06": [0.2, 0.27]}}}, "r²SCAN+rVV10_structure_of_the_wurtzite_phase": {"cell_A": [[9.903, 0.0, 0.0], [0.0, 11.435, 0.0], [0.0, 0.0, 10.405]], "fractional_positions": {"Ga": "0.0016 0.0005 0.9998; 0.1647 0.2482 0.9995; 0.9996 0.1634 0.2494; 0.1627 0.4116 0.2475; 0.9961 0.0006 0.5000; 0.1615 0.2499 0.4997; 0.9988 0.1664 0.7496; 0.1611 0.4120 0.7532; 0.0031 0.5017 0.9975; 0.1620 0.7524 0.0009; 0.0019 0.6703 0.2503; 0.1614 0.9201 0.2472; 0.9975 0.4998 0.5037; 0.1587 0.7545 0.5008; 0.9977 0.6673 0.7499; 0.1610 0.9203 0.7533; 0.3301 0.9999 0.0008; 0.4996 0.2501 0.0032; 0.3309 0.1692 0.2469; 0.5019 0.4081 0.2485; 0.5036 0.2467 0.4967; 0.3311 0.1637 0.7526; 0.3305 0.4951 0.0057; 0.4991 0.7514 0.9980; 0.5014 0.9222 0.2511; 0.5064 0.7537 0.5050; 0.5007 0.9194 0.7505; 0.8345 0.2505 0.9966; 0.6687 0.1633 0.2530; 0.6720 0.9990 0.5009; 0.8343 0.2491 0.5034; 0.6686 0.1653 0.7468; 0.8372 0.4175 0.7516; 0.6657 0.4999 0.9979; 0.8395 0.7495 0.9977; 0.8376 0.9182 0.2527; 0.6724 0.4999 0.5050; 0.8354 0.7497 0.5035; 0.6729 0.6704 0.7516; 0.8377 0.9160 0.7475", "In": "0.3315 0.0013 0.4969; 0.5022 0.4105 0.7500; 0.3308 0.6695 0.2455; 0.3309 0.4970 0.4923; 0.3297 0.6705 0.7512; 0.6685 0.0004 0.9975; 0.8368 0.4139 0.2481; 0.6688 0.6701 0.2489", "N": "0.9989 0.0020 0.1886; 0.1627 0.2474 0.1881; 0.9976 0.1651 0.4398; 0.1488 0.4101 0.4347; 0.9990 0.0032 0.6890; 0.1650 0.2473 0.6904; 0.9995 0.1658 0.9385; 0.1652 0.4136 0.9422; 0.0125 0.5084 0.1847; 0.1540 0.7597 0.1868; 0.9984 0.6645 0.4405; 0.1514 0.9142 0.4344; 0.0011 0.5006 0.6930; 0.1510 0.7598 0.6884; 0.0019 0.6654 0.9378; 0.1653 0.9178 0.9420; 0.3315 0.0024 0.1930; 0.5021 0.2433 0.1915; 0.3312 0.1811 0.4344; 0.5163 0.4106 0.4386; 0.3302 0.9982 0.7023; 0.4991 0.2329 0.6839; 0.3329 0.1671 0.9426; 0.4977 0.4160 0.9541; 0.3327 0.4849 0.1956; 0.5008 0.7663 0.1823; 0.3331 0.6825 0.4533; 0.5133 0.9138 0.4388; 0.3196 0.4923 0.6956; 0.5130 0.7568 0.6920; 0.3302 0.6642 0.9595; 0.4875 0.9129 0.9366; 0.6699 0.9995 0.2025; 0.8338 0.2360 0.1847; 0.6704 0.1647 0.4422; 0.8343 0.4152 0.4536; 0.6703 0.9992 0.6926; 0.8340 0.2509 0.6922; 0.6659 0.1797 0.9341; 0.8355 0.4181 0.9424; 0.6556 0.4943 0.1830; 0.8466 0.7575 0.1855; 0.6689 0.6656 0.4540; 0.8346 0.9145 0.4424; 0.6788 0.5063 0.6927; 0.8361 0.7513 0.6914; 0.6682 0.6680 0.9422; 0.8470 0.9110 0.9345"}}, "run_times": ["one phase's search with PET-MAD, and its r²SCAN+rVV10 relaxations in our DFT code, 2 runs (96 atoms): 154 to 179 s each on 4 vCPUs (AMD EPYC).", "one phase's r²SCAN+rVV10 relaxations in our DFT code as a clamped film, with starts and steps from PET-MAD (96 atoms): 118 s on 8 vCPUs (Intel Xeon).", "one route's r²SCAN+rVV10 relaxations and elastic bands in our DFT code, with starts and steps from PET-MAD (96 atoms): 750 s on 8 vCPUs (AMD EPYC 9755).", "r²SCAN+rVV10 single points in our DFT code, with a search for lower electronic states and Bader charges (96 atoms): 544 s on 8 vCPUs (Intel Xeon 6975P-C).", "the phases, bands and saddle relaxed again in r²SCAN, in our DFT code, with steps from PET-MAD (96 atoms): 578 s on 8 vCPUs (AMD EPYC 9755).", "r²SCAN single points in our DFT code, with a search for lower electronic states (96 atoms): 99 s on 8 vCPUs (AMD EPYC 9755).", "the phases, bands and saddle relaxed again in PBEsol, in our DFT code, with steps from PET-MAD (96 atoms): 437 s on 8 vCPUs (AMD EPYC 9755).", "PBEsol single points in our DFT code, with a search for lower electronic states (96 atoms): 104 s on 8 vCPUs (AMD EPYC 9755).", "the phases, bands and saddle relaxed again in LDA, in our DFT code, with steps from PET-MAD (96 atoms): 414 s on 8 vCPUs (AMD EPYC 9755).", "LDA single points in our DFT code, with a search for lower electronic states (96 atoms): 65 s on 8 vCPUs (AMD EPYC 9755).", "HSE06 single points in our DFT code, with a search for lower electronic states (96 atoms): 30 s on one H100."]}